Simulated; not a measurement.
{"formula": "LuB4", "space_group": "P4/mbm", "property": "Seebeck coefficient against doping and temperature", "of": {"carriers": "electrons"}, "method": {"name": "Boltzmann equation at a constant relaxation time, on HSE06's bands with spin–orbit coupling, as our own script fitted them to its levels and r²SCAN's", "program": "The DFT code and BoltzTraP2 26.3.1", "known_error": "In our tests on five undoped semimetals at 300 K, it had the wrong sign in two, and missed the measured coefficients by 8 to 79 μV/K, while it gave another, Fe₂VAl, a false gap of about 1 eV. In later tests with the DFT code on ScAs and WSi₂, whose bands overlap by over 1 eV, it had the right signs, and missed their small coefficients by up to 7 μV/K. Our only test on a doped crystal whose bands overlap by over 0.1 eV in r²SCAN was Cu₃SbSe₄, which is really a semiconductor, and there it missed measured coefficients by up to 370 μV/K."}, "notes": ["Each mass is that of one parabolic band with as many electrons and the same conductivity or Seebeck coefficient. Those are of the electrons alone, and count the undoped crystal's own among them.", "The values without an axis are for grains of all orientations side by side.", "While one sign of carrier conducts, the coefficient depends on how the relaxation time changes with energy, and not on its length. The second set of values has scattering in proportion to the density of states, which in doped crystals missed measurements by more, nearly always falling short, and sometimes had the wrong sign. Among undoped semimetals it had the measured sign in CoSi, NbP, NbAs, TaAs and ScAs, but on r²SCAN's bands not in Fe₂VAl.", "Doping only moves the Fermi level in the static crystal's bands, which is crude at 10²¹ per cm³. Phonon drag and polarons are left out, and whether the crystal can be so doped or so heated isn't calculated."], "caution": "Some of these results are doubtful; see the notes after them.", "values": {"seebeck_coefficient_microvolt_per_K": null}, "structure": {"cell": {"a": 7.015, "c": 3.962}, "sites": [["Lu", "4g", 0.1804, 0.6804, 0], ["B", "4e", 0, 0, 0.2023], ["B", "4h", 0.4131, 0.9131, 0.5], ["B", "8j", 0.0386, 0.1769, 0.5]], "relaxed_in": "r²SCAN", "starting_structure": "a calculated one from the Materials Project"}, "ground_state": {"method": "r²SCAN", "program": "dft", "energy_above_hull_meV_per_atom": 0, "magnetic_order": "none"}, "notes_on_the_results": {"notes": ["The interpolation misses further points by about 13 meV, which is more than our check allows. So the figures are only a guide, and aren't counted as this crystal's values.", "The bands are r²SCAN's, corrected by a fit to HSE06's own levels at 63 k-points. Near the edges the fit misses a point that is left out of it by about 19 meV, on average.", "The bands have an overlap of 0.99 eV, against an overlap of 0.97 eV in r²SCAN with spin–orbit coupling. A narrow gap or an overlap can change much with the method, and these results with it.", "Within 0.3 eV of their bottom, the conduction bands have minima at Γ (one valley), at Z (one valley, 0.06 eV higher) and at a point near k = (0.43, 0.43, 0.09) (8 valleys, 0.08 eV higher). Here k is in the reciprocal axes of the conventional cell. Valleys with a barrier of under 15 meV between them count as one.", "BoltzTraP2 interpolated the bands from 652 k-points that symmetry leaves distinct, and misses further points in and around the overlap by about 13 meV.", "If the real crystal has a gap, even HSE06 may leave it too narrow or closed, since the structure was relaxed without one, which can move the bonds that set it.", "The undoped crystal's own electrons and holes change the coefficient by 10 μV/K or more up to 10²¹ per cm³ at 300 K, up to 10²¹ at 600 K and up to 10²¹ at 900 K, and the second set's often at heavier doping and lower temperature too. Those values hang on the overlap, and on giving electrons and holes the same relaxation time.", "The undoped values hang on the overlap, and the coefficient above all on the assumption that electrons and holes have the same relaxation time.", "The highest power factor is sought among the dopings of 10¹⁷ to 10²¹ per cm³ that give the coefficient the carriers' own sign, and leave the Fermi level within 0.5 eV of the overlap. At 300, 600 and 900 K it is still rising at one of those limits. At 300, 600 and 900 K its coefficient is under 100 μV/K in size, so the carriers' own conduction of heat would leave a poor thermoelectric."]}, "run_times": {"this_property": ["r²SCAN+SOC single point with band energies, 13 runs (20 atoms, 252 k-points): from 13 s (bands at 4 k-points) to 86 s (bands at 86 k-points) on 16 vCPUs, summing to 9.9 min.", "Gaussian-process model of a hybrid's correction to the bands, 5 runs: 1 to 3 s each on 4 vCPUs, summing to 7 s.", "HSE06+SOC single point with band energies, 8 runs (20 atoms, 45 k-points, light settings): from 62 s to 2.9 min (both of those: bands at 6 k-points) on 32 vCPUs (Intel Xeon), summing to 13 min.", "BoltzTraP2, band interpolation and Boltzmann transport (20 atoms, 8 bands, 652 irreducible k-points): 14 s on 4 vCPUs (Intel Xeon).", "BoltzTraP2, band interpolation and search for valleys (20 atoms, 8 bands, 652 irreducible k-points): 12 s on 4 vCPUs (Intel Xeon).", "Together these used 9.4 vCPU-hours."]}}